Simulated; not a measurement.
{"formula": "WAlGe", "space_group": "F222", "property": "Bader charges", "method": {"name": "r²SCAN, with Bader's analysis of the density", "program": "our DFT code", "known_error": "In our tests on over 100 crystals, our DFT code's and VASP's mean charges of an element differed by 0.01 e in the median, and by about 0.3 e at most, in perchlorates, where our DFT code's match a calculation with all the electrons."}, "notes": ["Sites are numbered by element in the order of the structure's list, and are given only where an element's atoms differ by 0.05 e or more.", "A Bader charge is not an oxidation state: in a salt it's usually smaller, and in an alloy it also counts how the atoms share the space.", "Our own script averages the atoms' charges, and gives any maximum of the density on a bond between two like atoms of a non-metal or metalloid to those atoms.", "Electrons between the atoms, as in an electride, count as an atom's unless the density has a maximum there.", "The values leave out spin–orbit coupling."], "caution": "The crystal's structure or ground state is in some doubt; see the notes after the results.", "values": {"mean_charges_e": {"W": -0.99, "Al": 1.7, "Ge": -0.71}, "charges_of_unlike_sites_e": {"W1": -0.84, "W2": -1.14}, "mean_basin_volumes_Å3": {"W": 21.5, "Al": 6.8, "Ge": 16.7}}, "structure": {"cell": {"a": 4.829, "b": 8.436, "c": 8.824}, "sites": [["W", "4a", 0, 0, 0], ["W", "4c", 0.25, 0.25, 0.25], ["Al", "8f", 0, 0.3373, 0], ["Ge", "8i", 0.25, 0.5893, 0.25]], "relaxed_in": "r²SCAN", "starting_structure": "a calculated one from the Alexandria database"}, "ground_state": {"method": "r²SCAN", "program": "our DFT code", "energy_above_hull_meV_per_atom": 57, "magnetic_order": "none"}, "notes_on_the_results": {"notes": ["The remaining notes are on the crystal's structure and ground state.", "Another structure of this formula, one built by analogy with a form of MoAlGe, in space group P3_212, lies 37 meV per atom below the crystal."]}, "run_times": {"this_property": ["Our DFT code, r²SCAN single point with Bader charges (6 atoms, 10×10×10 k-mesh): 35 s on 4 vCPUs (AMD EPYC)."]}}